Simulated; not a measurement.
{"formula": "PbCrO4", "space_group": "P2_1/c", "property": "an insulator's quasiparticle gap, with spin–orbit coupling", "method": {"name": "G₀W₀ with spin–orbit coupling, starting from the crystal as relaxed in r²SCAN", "program": "dft", "run_in": "G₀W₀ with spin–orbit coupling", "as_run": ["G₀W₀ from r²SCAN, by the DFT code, on the structure that r²SCAN relaxed in the DFT code, with the screening's full dependence on frequency and without phonons. Each band edge is then moved as spin–orbit coupling moves it in r²SCAN."], "by_quantity": ["band gap, least direct gap: G₀W₀ from r²SCAN, plus r²SCAN's shift by spin–orbit coupling"], "in_general": "One step of many-body perturbation theory corrects the band edges, usually r²SCAN's. With elements beyond Ni, each then moves as spin–orbit coupling moves it in r²SCAN. Excitons and phonons are left out. On 23 heavy-atom crystals it missed measured gaps by 0.2 eV on average and 0.9 at worst, mostly too wide. Beyond those, CsF's was 0.8 too narrow. Those tests extrapolated the basis, where this calculation takes the DFT code's correction for it, and their errors needn't hold where compact d or f levels form a band edge. The DFT code calculates the quasiparticle levels, and r²SCAN's with and without the coupling. Our own scripts extrapolate the first in k-points, apply the DFT code's correction for the incomplete basis, interpolate them onto the crystal's denser bands, and add the coupling's effect.", "caveats": ["No parameter was fitted to measurement, but r²SCAN is G₀W₀'s usual start here because it came nearest to measured gaps in tests, which may have included this crystal."]}, "notes": ["G₀W₀ from r²SCAN, by the DFT code, on the structure that r²SCAN relaxed in the DFT code, with the screening's full dependence on frequency and without phonons. Each band edge is then moved as spin–orbit coupling moves it in r²SCAN."], "caution": "Some of these results are doubtful; see the notes after them.", "structure": {"cell": {"a": 6.805, "b": 7.437, "c": 8.741, "beta": 127.18}, "sites": [["Pb", "4e", 0.1803, 0.1406, 0.2825], ["Cr", "4e", 0.3206, 0.6649, 0.2013], ["O", "4e", 0.1437, 0.6556, 0.6267], ["O", "4e", 0.1936, 0.509, 0.2486], ["O", "4e", 0.3472, 0.5995, 0.0333], ["O", "4e", 0.3983, 0.2113, 0.1125]], "relaxed_in": "r²SCAN", "starting_structure": "a measured one from the Crystallography Open Database"}, "values": {"band_gap_by_G₀W₀_plus_r²SCAN's_shift_by_spin–orbit_coupling_in_eV": 3.18, "least_direct_gap_by_G₀W₀_plus_r²SCAN's_shift_by_spin–orbit_coupling_in_eV": 3.24, "excess_of_the_least_direct_gap_over_the_band_gap_by_G₀W₀_plus_r²SCAN's_shift_by_spin–orbit_coupling_in_eV": 0.06}, "notes_on_the_results": {"notes": ["Band gap in G₀W₀, with spin–orbit coupling: 3.18 eV, indirect, from a point near k = (0.45, 0, −0.29) to the zone-boundary point k = (0.5, 0, 0). At their nearest, the two edges' k-points lie 0.30 Å⁻¹ apart. The least direct gap is 3.24 eV, at the zone-boundary point k = (0.5, 0, 0). Here k is in the reciprocal axes of the conventional cell. Without the coupling the band gap is 3.25 eV. The steps and the error that follow are of that gap.", "In r²SCAN, G₀W₀'s two edge states lie 2.05 eV apart. The quasiparticles' weights Z are 0.75 at the top and 0.73 at the bottom.", "Convergence: 20 k-points, with the screening and the empty bands cut off at 100 eV, give an unconverged 3.61 eV between the final edge states. Extrapolating the mesh, from 8 and 20 points, changes that by −0.02 eV. The DFT code's own correction for the incomplete basis, taken from two further runs on that finer mesh, one without it and one with it and with the program's own choice of bands and screening cutoff, changes those states' separation by −0.34 eV. An edge lies between the mesh's points, where the correction is interpolated. The numerical error is about ±0.25 eV, mostly from the basis. That error's share from the basis isn't measured for this crystal, but is taken as 40% of the correction, and at least 0.25 eV.", "The compact d levels of Cr converge very slowly with the basis in GW, so where they form a band edge, the gap rests on the DFT code's correction for that basis, and may be off by a few tenths of an eV. But its accuracy isn't established for Cr, where the error may be larger."], "on_the_method": {"caveats": ["The compact d levels of Cr converge very slowly with the basis in GW, so where they form a band edge, the gap rests on the DFT code's correction for that basis, and may be off by a few tenths of an eV. But its accuracy isn't established for Cr, where the error may be larger.", "An edge lies between the mesh's points, where the correction is interpolated. The numerical error is about ±0.25 eV, mostly from the basis. That error's share from the basis isn't measured for this crystal, but is taken as 40% of the correction, and at least 0.25 eV."], "uncertainty_of_the_calculation": {"band gap": "0.25 eV"}}}, "run_times": {"this_calculation": ["G₀W₀@r²SCAN quasiparticle energies with their ground state, 2 runs (24 atoms, 904 bands, 100 eV screening cutoff): 4.0 min (2×2×2 k-mesh) and 11 min (20 k-points) on 16 vCPUs (AMD EPYC).", "G₀W₀@r²SCAN quasiparticle energies without the basis correction, with their ground state (24 atoms, 20 k-points, 904 bands, 100 eV screening cutoff): 46 s on 16 vCPUs (Intel Xeon).", "G₀W₀@r²SCAN quasiparticle energies with the basis correction, with their ground state (24 atoms, 20 k-points, 597 bands, 101 eV screening cutoff): 49 s on 16 vCPUs (Intel Xeon).", "r²SCAN single point with band energies, 2 runs (24 atoms, 36 k-points): 16 s (bands at 5 k-points) and 23 s (bands at 2 k-points) on 4 vCPUs.", "r²SCAN+SOC single point with band energies (24 atoms, 36 k-points, with a search for the band edges over many further k-points): 17 min on 16 vCPUs (Intel Xeon).", "Together these used 8.9 vCPU-hours."]}}